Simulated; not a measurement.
{"formula": "EuZn2Ge2", "space_group": "P4/nmm", "property": "Bader charges", "method": {"name": "r²SCAN, with Bader's analysis of the density", "program": "our DFT code", "known_error": "In our tests on over 100 crystals, our DFT code's and VASP's mean charges of an element differed by 0.01 e in the median, and by about 0.3 e at most, in perchlorates, where our DFT code's match a calculation with all the electrons."}, "notes": ["Sites are numbered by element in the order of the structure's list, and are given only where an element's atoms differ by 0.05 e or more.", "A Bader charge is not an oxidation state: in a salt it's usually smaller, and in an alloy it also counts how the atoms share the space.", "Our own script averages the atoms' charges, and gives any maximum of the density on a bond between two like atoms of a non-metal or metalloid to those atoms.", "Electrons between the atoms, as in an electride, count as an atom's unless the density has a maximum there.", "The remaining notes are on the crystal's structure and ground state.", "r²SCAN puts Eu's filled 4f levels too high, which narrows the gap of a compound of divalent Eu or closes it, and its volume can be 5% too small.", "r²SCAN can choose the wrong magnetic order in a metal."], "caution": "The crystal's structure or ground state is in some doubt; see the notes after the results.", "values": {"mean_charges_e": {"Eu": 1.34, "Zn": 0.08, "Ge": -0.75}, "charges_of_unlike_sites_e": {"Zn1": 0.15, "Zn2": 0.01, "Ge1": -0.55, "Ge2": -0.95}, "mean_basin_volumes_Å3": {"Eu": 20.2, "Zn": 15.8, "Ge": 22.9}}, "structure": {"origin_choice": 2, "cell": {"a": 4.313, "c": 10.484}, "sites": [["Eu", "2c", 0.25, 0.25, 0.2502], ["Zn", "2a", 0.75, 0.25, 0], ["Zn", "2c", 0.25, 0.25, 0.6328], ["Ge", "2b", 0.75, 0.25, 0.5], ["Ge", "2c", 0.25, 0.25, 0.8649]], "relaxed_in": "r²SCAN", "starting_structure": "a calculated one from the Materials Project"}, "ground_state": {"method": "r²SCAN", "program": "our DFT code", "energy_above_hull_meV_per_atom": 0, "magnetic_order": "antiferromagnetic", "kind_of_order_is_decided_in_this_method": false}, "notes_on_the_results": {"notes": ["The remaining notes are on the crystal's structure and ground state.", "The magnetic order is undecided, since the lowest states are too close to rank with confidence."]}, "run_times": {"this_property": ["Our DFT code, r²SCAN single point with Bader charges (20 atoms, 256 k-points, spin-polarised): 73 s on 16 vCPUs (AMD EPYC)."]}}